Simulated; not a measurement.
{"formula": "CoO", "space_group": "R-3m", "property": "relaxed structure and ground state", "method": {"name": "PBE", "program": "VASP 6.6.1", "in_general": "The crystal is relaxed with density functional theory in VASP, a plane-wave PAW code, using PBE, a GGA functional, with spin. DFT starts from a learned potential's guess (PET-MAD or PET-OMat) where that lies near the starting structure, and from the starting structure too where the guess goes far. A few collinear magnetic orders are tried wherever a moment survives, and the relaxation keeps the starting symmetry unless such an order lowers it. All this is at 0 K, for perfectly ordered crystals, without zero-point energy, spin–orbit coupling, a Hubbard U or long-range dispersion forces. VASP gives the energies, forces and stresses, and our own optimiser moves the atoms and the cell, with the stress corrected for the finite cutoff.", "caveats": ["The ground state's runs didn't search the filling of the open d or f shell, so a state of lower energy, perhaps with a gap, may have been missed."]}, "values": {"volume_Å3_per_atom": 9.24, "density_g_per_cm3": 6.73, "formation_energy_eV_per_atom": -0.609, "band_gap_eV": 0.0, "magnetic_order": "antiferromagnetic", "net_spin_moment_μB_per_formula_unit": 0.0, "largest_atomic_spin_moment_μB": 2.35}, "structure": {"cell": {"a": 2.826, "c": 8.016}, "sites": [["Co", "3a", 0, 0, 0], ["O", "3b", 0, 0, 0.5]], "relaxed_in": "PBE", "starting_structure": "a measured one from the Crystallography Open Database", "before_relaxation": {"space_group": "Fm-3m", "cell": {"a": 4.263}, "sites": [["Co", "4a", 0, 0, 0], ["O", "4b", 0.5, 0.5, 0.5]]}}, "measured": ["Measured at an unlisted temperature, in space group Fm-3m: a = 4.263 Å (Sasaki et al., Proceedings of the Japan Academy Series B, 1979; COD 1533087). The relaxed volume is 4.6% smaller. The relaxed crystal is less symmetric than the measured one: its cell's shape differs by strains of up to 9.8%."], "notes_on_the_results": {"notes": ["Relaxed CoO: space group R-3m, 2 atoms in the primitive cell, 9.24 Å³ per atom, 6.73 g/cm³", "The crystal began in space group Fm-3m with 2 atoms in the primitive cell, and lost some of that symmetry.", "Neighbours: Co has 6 O at 2.11 Å [CoO₆ octahedron, angles 84 to 96°]. O has 6 Co at 2.11 Å. The shortest Co–Co distance is 2.83 Å.", "Formation energy: −0.609 eV per atom, from ferromagnetic hcp Co (space group P6_3/mmc) and O₂ molecules.", "Magnetism: antiferromagnetic, with no net moment. Spins are parallel out to 2.83 Å, and opposed in all of the Co–Co pairs at 3.13 Å and in all at 4.22 Å. The spins form alternating (001) layers, 2.7 Å apart. In the usual cubic axes of the undistorted crystal, they are (111) layers. The pairs that O bridges at over 140° are Co–O–Co at 4.22 Å (180°), all opposed. The moments within atomic spheres, whose radii are about 0.4 of each atom's shortest bond and so grow with it, are Co ±2.35 μB.", "This is the lowest state found from 15 collinear starts. On the structure to which parallel spins first relaxed, rougher runs with fewer k-points give the states these energies in meV per Co, by the share of Co–Co pairs that are opposed: this order (half at 3.00 Å and all at 4.25 Å), −147; 1/4 at 3.00 Å and half at 4.25 Å, −92; 1/3 at 3.00 Å and 1/3 at 4.25 Å, −17.7; parallel, 0. With each relaxed and with the full k-points, this state lies 213 meV per Co below parallel spins. The list leaves out further states, from +2.0 up.", "Parallel spins gain 14.2 meV per Co on leaving the crystal's symmetry, under which the electrons share a degenerate level's orbitals equally. That comes from filling some of those orbitals rather than others, together with the distortion, and mostly from the filling if the atoms hardly move. The comparison of the orders allows for it.", "Band gap (PBE): none, so it is a metal. The density of states at the Fermi level, averaged over about 0.1 eV, is 0.95 per eV per atom."]}, "run_times": {"this_calculation": ["VASP, PBE single point, 21 runs (light settings): from 6 s (2 atoms, 9×9×9 k-mesh) to 43 s (8 atoms, 256 k-points, spin-polarised) on 16 vCPUs (AMD EPYC), summing to 7.1 min.", "The learned potential PET-OMat, finite-difference Hessian to precondition DFT's relaxation, 7 runs: from 7 s to 10 s (both of those: 4 atoms) on 4 vCPUs (AMD EPYC), summing to 59 s.", "VASP, PBE relaxation, 7 runs (spin-polarised): from 23 s (2 atoms, 13×13×13 k-mesh, 2 steps) to 2.5 min (4 atoms, 3,200 k-points, 2 steps) on 16 vCPUs (AMD EPYC), summing to 8.2 min.", "VASP, PBE single point with band energies (4 atoms, 3,200 k-points, bands at 319 k-points, spin-polarised): 89 s on 16 vCPUs (AMD EPYC).", "Together these used 4.5 vCPU-hours."]}}